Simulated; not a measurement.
{"series": "Wet etching by water, with 2 further water molecules: Si(OH)₃ bound to another Si through O", "what_changes": "the group that leaves", "about": "These values are gathered from the members' own records, and the series may have further members that aren't given here. A pair of members is compared in the methods that have both. The methods disagree on it if two put it in opposite orders, each by more than any stated margin, and it's otherwise too close to tell if one is within that margin. Signs are counted likewise. A percentage is null where the mean size is within the margin. Agreement between methods doesn't show that they're right.", "quantities": [{"quantity": "the free-energy barrier at 25 °C, in kJ/mol, as the largest rise from the separate reactants, their complex or an intermediate", "methods_and_checks": ["Each cluster is a free molecule, whose name gives the bond that breaks after a dash, or as atoms 1 and 2 of its SMILES, and one step's rate isn't a film's etch rate. The functionals' values are def2-TZVPD single points by PySCF 2.15.1, in SMD water unless another continuum is named, on B3LYP-D4's structures, which a learned potential proposed, and with B3LYP-D4's vibrations. Any CCSD(T) is Psi4 1.11's DLPNO, with MP2's correction to the basis limit and ωB97M-V's solvation. The separate reactants are the cluster alone, and the etchant with its waters, each at 1 mol/L but for water, which is pure. Every method's barrier is along the path whose top is the lowest found by ωB97M-V, though it may start from a minimum beside that path, and every method's highest free energy is on that same path, which needn't be the lowest by the other methods. These calculations missed their check against measurements. ωB97M-V's barriers are 13 kJ/mol (17%) off on average for molecules in water, and order 49 of 53 clearly different pairs rightly, but its differences are about as far off as the measured ones are large. Against films' etch rates it's 27 kJ/mol (30%) off for Si, Ge and their compounds, and 44 (54%) too low for metals' oxides. It orders only 24 of 35 clear pairs of films rightly, and wrongly makes nitride faster than silica in dilute HF, and Ge slower than Si in H₂O₂."], "members": [{"member": "Si(OH)₃–OSiH₃", "note": "Associative.", "ωB97M-V": 95.1, "PBE0-D3(BJ)": 88.5, "r²SCAN-D4": 78.2, "LC-ωPBE-D3(BJ)": 93.8, "CCSD(T)": 107.0, "ωB97M-V in C-PCM": 105.2}, {"member": "Si(OH)₃–OSi(OH)₃", "note": "Associative.", "ωB97M-V": 88.5, "PBE0-D3(BJ)": 90.4, "r²SCAN-D4": 82.5, "LC-ωPBE-D3(BJ)": 89.4, "ωB97M-V in C-PCM": 94.2}], "agreement": {"margin": 4.0, "all methods": {"on_each_member's_sign": {"agree": 2, "disagree": 0}, "on_each_pair's_order": {"agree": 0, "disagree": 1}}, "PBE0-D3(BJ) against ωB97M-V": {"on_each_member's_sign": {"agree": 2, "disagree": 0}, "on_each_pair's_order": {"agree": 0, "disagree": 0, "too_close_to_tell": 1}, "mean_difference": -2.35, "mean_absolute_difference_as_percent_of_the_mean_size": 4.6, "mean_absolute_difference_in_changes_between_members_as_percent_of_their_mean_size": 128.8}, "r²SCAN-D4 against ωB97M-V": {"on_each_member's_sign": {"agree": 2, "disagree": 0}, "on_each_pair's_order": {"agree": 0, "disagree": 1}, "mean_difference": -11.4, "mean_absolute_difference_as_percent_of_the_mean_size": 12.5, "mean_absolute_difference_in_changes_between_members_as_percent_of_their_mean_size": 165.2}, "LC-ωPBE-D3(BJ) against ωB97M-V": {"on_each_member's_sign": {"agree": 2, "disagree": 0}, "on_each_pair's_order": {"agree": 1, "disagree": 0}, "mean_difference": -0.2, "mean_absolute_difference_as_percent_of_the_mean_size": 1.2, "mean_absolute_difference_in_changes_between_members_as_percent_of_their_mean_size": 33.3}, "ωB97M-V in C-PCM against ωB97M-V": {"on_each_member's_sign": {"agree": 2, "disagree": 0}, "on_each_pair's_order": {"agree": 1, "disagree": 0}, "mean_difference": 7.9, "mean_absolute_difference_as_percent_of_the_mean_size": 8.6, "mean_absolute_difference_in_changes_between_members_as_percent_of_their_mean_size": 66.7}}}, {"quantity": "the path's highest free energy above the separate reactants at 25 °C, in kJ/mol", "methods_and_checks": ["Each cluster is a free molecule, whose name gives the bond that breaks after a dash, or as atoms 1 and 2 of its SMILES, and one step's rate isn't a film's etch rate. The functionals' values are def2-TZVPD single points by PySCF 2.15.1, in SMD water unless another continuum is named, on B3LYP-D4's structures, which a learned potential proposed, and with B3LYP-D4's vibrations. Any CCSD(T) is Psi4 1.11's DLPNO, with MP2's correction to the basis limit and ωB97M-V's solvation. The separate reactants are the cluster alone, and the etchant with its waters, each at 1 mol/L but for water, which is pure. Every method's barrier is along the path whose top is the lowest found by ωB97M-V, though it may start from a minimum beside that path, and every method's highest free energy is on that same path, which needn't be the lowest by the other methods. These calculations missed their check against measurements. ωB97M-V's barriers are 13 kJ/mol (17%) off on average for molecules in water, and order 49 of 53 clearly different pairs rightly, but its differences are about as far off as the measured ones are large. Against films' etch rates it's 27 kJ/mol (30%) off for Si, Ge and their compounds, and 44 (54%) too low for metals' oxides. It orders only 24 of 35 clear pairs of films rightly, and wrongly makes nitride faster than silica in dilute HF, and Ge slower than Si in H₂O₂."], "members": [{"member": "Si(OH)₃–OSiH₃", "ωB97M-V": 95.1, "PBE0-D3(BJ)": 88.5, "r²SCAN-D4": 78.2, "LC-ωPBE-D3(BJ)": 93.8, "CCSD(T)": 107.0, "ωB97M-V in C-PCM": 105.2}, {"member": "Si(OH)₃–OSi(OH)₃", "ωB97M-V": 88.5, "PBE0-D3(BJ)": 84.6, "r²SCAN-D4": 74.7, "LC-ωPBE-D3(BJ)": 89.4, "ωB97M-V in C-PCM": 93.6}], "agreement": {"margin": 4.0, "all methods": {"on_each_member's_sign": {"agree": 2, "disagree": 0}, "on_each_pair's_order": {"agree": 0, "disagree": 0, "too_close_to_tell": 1}}, "PBE0-D3(BJ) against ωB97M-V": {"on_each_member's_sign": {"agree": 2, "disagree": 0}, "on_each_pair's_order": {"agree": 0, "disagree": 0, "too_close_to_tell": 1}, "mean_difference": -5.25, "mean_absolute_difference_as_percent_of_the_mean_size": 5.7, "mean_absolute_difference_in_changes_between_members_as_percent_of_their_mean_size": 40.9}, "r²SCAN-D4 against ωB97M-V": {"on_each_member's_sign": {"agree": 2, "disagree": 0}, "on_each_pair's_order": {"agree": 0, "disagree": 0, "too_close_to_tell": 1}, "mean_difference": -15.3, "mean_absolute_difference_as_percent_of_the_mean_size": 16.7, "mean_absolute_difference_in_changes_between_members_as_percent_of_their_mean_size": 47.0}, "LC-ωPBE-D3(BJ) against ωB97M-V": {"on_each_member's_sign": {"agree": 2, "disagree": 0}, "on_each_pair's_order": {"agree": 1, "disagree": 0}, "mean_difference": -0.2, "mean_absolute_difference_as_percent_of_the_mean_size": 1.2, "mean_absolute_difference_in_changes_between_members_as_percent_of_their_mean_size": 33.3}, "ωB97M-V in C-PCM against ωB97M-V": {"on_each_member's_sign": {"agree": 2, "disagree": 0}, "on_each_pair's_order": {"agree": 1, "disagree": 0}, "mean_difference": 7.6, "mean_absolute_difference_as_percent_of_the_mean_size": 8.3, "mean_absolute_difference_in_changes_between_members_as_percent_of_their_mean_size": 75.8}}}, {"quantity": "the free energy of the whole reaction with the neutral reagent, between separate molecules with no explicit water at 25 °C, in kJ/mol", "methods_and_checks": ["Each cluster is a free molecule, whose name gives the bond that breaks after a dash, or as atoms 1 and 2 of its SMILES, and one step's rate isn't a film's etch rate. The functionals' values are def2-TZVPD single points by PySCF 2.15.1, in SMD water unless another continuum is named, on B3LYP-D4's structures, which a learned potential proposed, and with B3LYP-D4's vibrations. Any CCSD(T) is Psi4 1.11's DLPNO, with MP2's correction to the basis limit and ωB97M-V's solvation. The separate reactants are the cluster alone, and the etchant with its waters, each at 1 mol/L but for water, which is pure.", "Against eight measured equilibria, ωB97M-V's net reactions are 28 kJ/mol (109%) too favourable for the four in which HF replaces a borate's OH, and 6 (47%) off on average for the rest."], "members": [{"member": "Si(OH)₃–OSiH₃", "ωB97M-V": 4.7, "PBE0-D3(BJ)": 5.0, "r²SCAN-D4": 3.9, "LC-ωPBE-D3(BJ)": 6.6, "CCSD(T)": 7.1, "ωB97M-V in C-PCM": 5.4}, {"member": "Si(OH)₃–OSi(OH)₃", "ωB97M-V": 0.0, "PBE0-D3(BJ)": 0.2, "r²SCAN-D4": -0.7, "LC-ωPBE-D3(BJ)": 1.8, "CCSD(T)": 1.7, "ωB97M-V in C-PCM": 1.0}], "agreement": {"margin": 4.0, "all methods": {"on_each_member's_sign": {"agree": 0, "disagree": 0, "too_close_to_tell": 2}, "on_each_pair's_order": {"agree": 1, "disagree": 0}}, "PBE0-D3(BJ) against ωB97M-V": {"on_each_member's_sign": {"agree": 1, "disagree": 0, "too_close_to_tell": 1}, "on_each_pair's_order": {"agree": 1, "disagree": 0}, "mean_difference": 0.25, "mean_absolute_difference_as_percent_of_the_mean_size": null, "mean_absolute_difference_in_changes_between_members_as_percent_of_their_mean_size": 2.1}, "r²SCAN-D4 against ωB97M-V": {"on_each_member's_sign": {"agree": 0, "disagree": 0, "too_close_to_tell": 2}, "on_each_pair's_order": {"agree": 1, "disagree": 0}, "mean_difference": -0.75, "mean_absolute_difference_as_percent_of_the_mean_size": null, "mean_absolute_difference_in_changes_between_members_as_percent_of_their_mean_size": 2.1}, "LC-ωPBE-D3(BJ) against ωB97M-V": {"on_each_member's_sign": {"agree": 1, "disagree": 0, "too_close_to_tell": 1}, "on_each_pair's_order": {"agree": 1, "disagree": 0}, "mean_difference": 1.85, "mean_absolute_difference_as_percent_of_the_mean_size": null, "mean_absolute_difference_in_changes_between_members_as_percent_of_their_mean_size": 2.1}, "CCSD(T) against ωB97M-V": {"on_each_member's_sign": {"agree": 1, "disagree": 0, "too_close_to_tell": 1}, "on_each_pair's_order": {"agree": 1, "disagree": 0}, "mean_difference": 2.05, "mean_absolute_difference_as_percent_of_the_mean_size": null, "mean_absolute_difference_in_changes_between_members_as_percent_of_their_mean_size": 14.9}, "ωB97M-V in C-PCM against ωB97M-V": {"on_each_member's_sign": {"agree": 1, "disagree": 0, "too_close_to_tell": 1}, "on_each_pair's_order": {"agree": 1, "disagree": 0}, "mean_difference": 0.85, "mean_absolute_difference_as_percent_of_the_mean_size": null, "mean_absolute_difference_in_changes_between_members_as_percent_of_their_mean_size": 6.4}}}]}